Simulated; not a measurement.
{"formula": "Mg4CdS5", "space_group": "I-4m2", "property": "point defect", "of": {"defect": "Al on Mg's site", "site": ["Mg", "4e", 0, 0, 0.3974]}, "method": {"name": "r²SCAN supercell at one k-point, searched from several starting structures in PBEsol, corrected for its size, and set against HSE06's band edges", "program": "VASP 6.6.1, with our DFT code for the band edges and the permittivity, and pydefect 0.10.1 for the correction", "known_error": "Twenty donors' levels were 0.15 eV from measured ones on average, but the seven deeper than 0.1 eV were 0.4 off and the worst 1.4; formation energies were 0.5 eV off for Schottky and Frenkel pairs, nearly all in halides, and a like calculation of neutral oxygen vacancies was 0.8 eV off."}, "notes": ["The remaining notes are on the crystal's structure and ground state.", "The gap in r²SCAN is typically 20 to 30% too narrow, by our tests."], "caution": "Some of these results are doubtful; see the notes after them.", "structure": {"cell": {"a": 4.037, "c": 28.479}, "sites": [["Mg", "4e", 0, 0, 0.2009], ["Mg", "4e", 0, 0, 0.3974], ["Cd", "2a", 0, 0, 0], ["S", "2c", 0, 0.5, 0.25], ["S", "4f", 0, 0.5, 0.054], ["S", "4f", 0, 0.5, 0.6518]], "relaxed_in": "r²SCAN", "starting_structure": "a calculated one, made by putting other elements into a structure from the Materials Project or the Crystallography Open Database and relaxing it with the learned potential PET-OMat"}, "values": {"host_band_gap_eV": 3.74, "stable_charges": [1, 0], "transition_levels": [{"charges": "+1/0", "above_valence_band_eV": 3.65, "below_conduction_band_eV": 0.09, "kind": "shallow donor"}], "formation_energy_with_fermi_level_at_valence_band_top_eV": {"+1": -2.32, "0": 1.33, "-1": 5.58}, "formation_energy_with_fermi_level_in_mid_gap_eV": -0.45, "growth_for_these_energies": {"favours_the_defect": "most", "chemical_potentials_from_elements_at_0_K_eV": {"Al": -0.82, "Mg": -1.74}, "in_equilibrium_with": ["the phases into which the crystal would decompose, in its place", "elemental Cd", "solid CdS from the Materials Project", "solid MgS from the Materials Project", "solid CdAl₂S₄ from the Materials Project"]}}, "ground_state": {"method": "r²SCAN", "program": "our DFT code", "energy_above_hull_meV_per_atom": 27, "magnetic_order": "none"}, "notes_on_the_results": {"notes": ["Charges from +1 to −1 were calculated, in a supercell of 90 atoms whose images lie 12.1 Å apart. There, at one mean-value k-point, away from Γ, VASP relaxed 13 defect structures with PBEsol, and then, with r²SCAN, the best at each charge that the defect held. A relaxation stops, often at its first step in the second functional, once it is predicted to gain under 4 meV more in the first or 8 meV in the second, and that gain is counted. One that runs out of steps may have up to 50 meV left. The size correction (after Kumagai and Oba) uses a static permittivity of 6.7 to 6.8 by axis. Of two sites it is on the one that is lowest at a charge of +1, by 0.05 eV in PBEsol. Its other charges were started only there, and on another site its levels may differ.", "Aligned by the mean electrostatic potential, HSE06's valence-band top lies 0.43 eV below r²SCAN's, and its conduction-band bottom 0.06 eV above r²SCAN's, whose gap is 3.25 eV with the supercell's settings. Unless it is said below, a deep level stays put while those edges move, so its depth changes by that edge's shift.", "The level (+1/0) is shallow: no deeper state of its electron was found by a search that began in PBEsol, and a hydrogen-like model with a calculated band mass of 0.29 free-electron masses binds it by roughly 0.088 eV. No negative state was found to be stable in the gap (though the crossing (+1/−1) lies only 0.21 eV inside the conduction band).", "At a charge of +1, it has 4 S at 2.29 Å, where Mg had 4 S at 2.45 Å.", "At a charge of −1 it or the atoms near it can rearrange, but the best such structure that was found misses being stable by 0.50 eV where it comes nearest: it has 3 S at 2.36 Å, where Mg had 4 S at 2.45 Å (of which 1 S is now 3.60 Å away), and lies 1.2 Å off the site.", "These energies put the crystal 27 meV per atom above its competing phases of other formulas, which is within the functional's error, so it is taken as level with them, which narrows the chemical potentials' range or fixes them.", "With the Fermi level less than 2.32 eV above the valence-band top its energy is below zero, so it would form until it had pushed the Fermi level back.", "Only the nearest neighbours are listed, so longer bonds may be left out. HSE06 often makes so wide a gap too narrow, by a few tenths of an eV or, in the widest, by over 2 eV, so levels may lie further from one edge or both than is given, and one just inside the true gap may be missed. The edges' error also passes into the formation energies of charged states, and of those with a shallow or localised carrier.", "The remaining notes are on the crystal's structure and ground state.", "Another structure of this formula, one from Alexandria in space group P3m1, lies 6 meV per atom below the crystal."]}, "run_times": {"this_property": ["Our DFT code, r²SCAN single point (10 atoms, 49 k-points): 7 s on 4 vCPUs (AMD EPYC).", "Our DFT code, HSE06 single point (10 atoms, 25 k-points): 17 s on 16 vCPUs (AMD EPYC).", "Our DFT code, r²SCAN single point with band energies (10 atoms, 81 k-points, bands at 4 k-points): 8 s on 4 vCPUs (AMD EPYC).", "Our DFT code, r²SCAN DFPT Γ-point phonons, permittivity and Born charges with their ground state (10 atoms, 49 k-points, further k-points of its own for the field's response): 24 s on 16 vCPUs (AMD EPYC).", "pydefect, finite-size charge corrections, 14 runs: 3 to 4 s each on 4 vCPUs (AMD EPYC), summing to 46 s.", "Its runs, timed or not, include those on the perfect crystal, and any on an element, but not those behind its hull of competing phases."]}}